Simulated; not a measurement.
{"formula": "Rb4U3SnS12", "space_group": "Im-3m", "property": "refractive index and optical absorption", "method": {"name": "r²SCAN+rVV10 by independent particles, moved to HSE06's gap, without excitons, local fields, phonons or spin–orbit coupling", "program": "dft", "known_error": "In our tests on 54 crystals with direct gaps over 1.2 eV, it missed the refractive index measured below the gap by 3% on average, while Abbe numbers were about a quarter too high, and absorption near the edge was often only half the measured."}, "notes": ["The onsets share the error of HSE06's gap. In our three tests on gaps that end in an empty f level, HSE06 without spin–orbit coupling lay 0 to 1.1 eV above the measured optical gap.", "Coordinates of k are in the reciprocal axes of the conventional cell.", "The remaining notes are on the crystal's structure and ground state.", "The ground state's two gaps alone don't show whether spin–orbit coupling has inverted the bands.", "With spin–orbit coupling a gap in r²SCAN+rVV10 is usually too narrow, unless the bands are inverted, so it needn't be nearer the real one than the gap without."], "caution": "Some of these results are doubtful; see the notes after them.", "structure": {"cell": {"a": 10.31}, "sites": [["Rb", "8c", 0.25, 0.25, 0.25], ["U", "6b", 0, 0.5, 0.5], ["Sn", "2a", 0, 0, 0], ["S", "12d", 0.25, 0, 0.5], ["S", "12e", 0.2615, 0, 0]], "relaxed_in": "r²SCAN+rVV10", "starting_structure": "a calculated one from the Alexandria database"}, "values": {"refractive_index_at_long_wavelengths": 3.51, "electronic_permittivity": 12.3, "refractive_index_at_589_nm": 2.15, "abbe_number": null, "onset_of_direct_absorption_at_1_per_μm_eV": 1.09, "onset_above_band_gap_eV": 0.03, "onset_of_direct_absorption_at_10_per_μm_eV": 1.13, "direct_absorption_at_589_nm_per_μm": 46, "efficiency_of_an_ideal_solar_cell_0.5_μm_thick_by_direct_absorption_percent": 31.2}, "ground_state": {"method": "r²SCAN+rVV10", "program": "dft", "energy_above_hull_meV_per_atom": 84, "magnetic_order": "none"}, "notes_on_the_results": {"notes": ["Every transition is moved up by 0.54 eV, which makes the least direct gap 1.05 eV, as in HSE06. That is also its band gap. The calculated cell is nearly 4 copies of a smaller one, whose bands it folds together, so the least direct gap here may be an indirect gap of that smaller cell.", "The transition across r²SCAN+rVV10's least direct gap, at a point near k = (0.33, 0, 0) in this cell's folded zone, is forbidden or nearly so: its Kane energy 2|p|²/m is under 0.01 eV. The first transition at that point whose mean Kane energy is 1 eV or more lies 0.47 eV higher. But absorption is strong just above that gap, so the transition across the least direct gap doesn't describe the edge.", "Up to 8 eV, the mean ε₂, smoothed by 0.1 eV, has peaks of 21 at 1.5 eV, 8.6 at 4.6 eV, 6.0 at 5.9 eV and 3.4 at 6.9 eV.", "Light of 589 nm lies above the direct gap, so the index there is the real part of a complex one, which we haven't tested and which can change fast with the wavelength. The index doesn't rise from 656 nm to 486, where it is 2.96 and 1.81, so it has no Abbe number.", "Sunlight (AM1.5G) offers 45.6 mA/cm² above the band gap of 1.05 eV, of which a film 500 nm thick on a mirror, with no reflection at its front, absorbs 44.7. With only the radiative loss of a perfect absorber with that gap, a film's efficiency would be 31.2%. That is as uncertain as the absorption near the edge.", "The shift exceeds the gap that it corrects, so the strength of the absorption near the edge is uncertain. With an empty 5f shell, the real absorption can begin far under HSE06's gap. UO₃'s begins about 1 eV under it (Wei et al., Chem. Sci. 16, 6744, 2025), and uranyl salts absorb from 2.5 eV (Skrodzki et al., Sci. Rep. 8, 11629, 2018), though our HSE06 gives UO₂F₂ a gap of 5.0 eV. If p, d or f levels of uranium form a band edge, spin–orbit coupling mixes them, which can brighten a weak or forbidden transition, though not one that parity forbids. r²SCAN+rVV10 misplaces the f levels of uranium, so the transitions from or to them are unreliable.", "Spin–orbit coupling, which is left out, narrows the band gap by 0.37 eV, and may move the onsets by as much. A solar cell's efficiency could be far from this one.", "The remaining notes are on the crystal's structure and ground state.", "In r²SCAN+rVV10, a gap as narrow as this crystal's is often half the real one, or less."]}, "run_times": {"this_property": ["HSE06 single point with band energies (20 atoms, 3×3×3 k-mesh, bands at 4 k-points): 4.0 min on 16 vCPUs (Intel Xeon).", "r²SCAN+rVV10 single point with independent-particle optics (20 atoms, 4×4×4 k-mesh, 216 bands, k·p interpolation between the k-points): 2.7 min on 4 vCPUs (Intel Xeon).", "r²SCAN+rVV10 single point with independent-particle optics (20 atoms, 4×4×4 k-mesh, 1 k-point for the optics, 67 empty bands): 85 s on 4 vCPUs (Intel Xeon).", "Together these used 80 vCPU-minutes."]}}